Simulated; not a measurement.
{"formula": "Ho3TaO7", "space_group": "C222_1", "property": "effective masses", "method": {"name": "r²SCAN without spin–orbit coupling or phonons, as the bare bands' conductivity masses, averaged over each edge's carriers at 300 K", "program": "Our DFT code and BoltzTraP2 26.3.1", "known_error": "We have no test with 4f electrons in the core, and in our tests against HSE06 with spin–orbit coupling, r²SCAN's mean masses were 8% off for the electrons of 12 semiconductors and 13% off for the holes of nine, which were mostly too light."}, "notes": ["A carrier's mass is the harmonic mean over directions.", "The distance to the next band is the least at one k-point, among the states within 0.1 eV of the edge.", "Spin–orbit coupling on its heavy atoms can change the masses markedly.", "Real 4f levels, which are left out, can lie within the gap, and then take the place of a band edge.", "Coordinates of k are in the reciprocal axes of the conventional cell.", "The remaining notes are on the crystal's structure and ground state.", "Ho is calculated as trivalent, with its 4f electrons held in the core, so their moment and levels are left out. Its PAW file is pslibrary's, regenerated with an added f projector that was set by agreement with VASP.", "The gap in r²SCAN is usually too narrow, but the 4f levels that are left out, above all Pr's and Tb's, can really lie inside a wide gap, and make the real one narrower still.", "The ground state's values with spin–orbit coupling are our DFT code's without it, plus the changes that VASP finds in r²SCAN, since our DFT code can't add it with our PAW files that hold 4f electrons in the core."], "structure": {"cell": {"a": 7.48, "b": 10.425, "c": 7.38}, "sites": [["Ho", "4a", 0.0354, 0, 0], ["Ho", "8c", 0.2322, 0.2679, 0.759], ["Ta", "4a", 0.5019, 0, 0], ["O", "4b", 0, 0.1292, 0.25], ["O", "4b", 0, 0.5699, 0.25], ["O", "4b", 0, 0.8607, 0.25], ["O", "8c", 0.1797, 0.371, 0.0448], ["O", "8c", 0.2063, 0.377, 0.4757]], "relaxed_in": "r²SCAN", "starting_structure": "a calculated one from the Materials Project"}, "values": {"electron_mass_mₑ": 1.6, "electron_masses_by_direction_mₑ": {"along c": 0.86, "along b": 2.4, "along a": 3.7}, "electron_density_of_states_mass_mₑ": 1.7, "effective_density_of_conduction_states_at_300_K_per_cm3": 5.6e+19, "conduction_bottom_at": "Γ", "distance_to_the_next_conduction_band_eV": 0.1, "hole_mass_mₑ": 2.0, "hole_masses_by_direction_mₑ": {"along a": 1.2, "along b": 2.7, "along c": 3.4}, "hole_density_of_states_mass_mₑ": 2.1, "effective_density_of_valence_states_at_300_K_per_cm3": 7.8e+19, "valence_top_at": "zone-boundary point k = (0, 1, 0)", "distance_to_the_next_valence_band_eV": 0.06}, "ground_state": {"method": "r²SCAN", "program": "our DFT code", "energy_above_hull_meV_per_atom": 0, "magnetic_order_without_4f_moments": "none"}, "run_times": {"this_property": ["Our DFT code, r²SCAN single point with band energies, 5 runs (22 atoms, 36 k-points): from 12 s (bands at 42 k-points) to 45 s (bands at 320 k-points) on 16 vCPUs (AMD EPYC), summing to 2.8 min.", "BoltzTraP2, band interpolation and Boltzmann transport (22 atoms, 7 bands, 494 irreducible k-points): 5 s on 4 vCPUs (AMD EPYC).", "Together these used 44 vCPU-minutes."]}}